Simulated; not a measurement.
{"formula": "Rh6IrPt5", "space_group": "Immm", "property": "electric field gradients and quadrupole couplings", "method": {"name": "r²SCAN", "program": "dft", "known_error": "In our tests on 74 crystals, 83 quadrupole couplings of various elements lay typically 10% from the measured ones, and within 25% four times in five, though small ones can be far off."}, "notes": ["Spin–orbit coupling is left out, which can move the gradients at and beside Ir and Pt. In our tests it moved some heavy elements' by next to nothing, and Bi's in Bi₂Se₃ by over half."], "caution": "Some of these results are doubtful; see the notes after them.", "structure": {"cell": {"a": 3.856, "b": 7.728, "c": 11.598}, "sites": [["Rh", "4g", 0, 0.2458, 0], ["Rh", "8l", 0, 0.2517, 0.3349], ["Ir", "2b", 0, 0.5, 0.5], ["Pt", "2c", 0.5, 0.5, 0], ["Pt", "4i", 0, 0, 0.165], ["Pt", "4j", 0.5, 0, 0.3338]], "relaxed_in": "r²SCAN", "starting_structure": "a calculated one from the Alexandria database"}, "values": {"sites": null}, "ground_state": {"method": "r²SCAN", "program": "dft", "energy_above_hull_meV_per_atom": 16, "magnetic_order": "none"}, "notes_on_the_results": {"notes": ["The gradients are for atoms at rest. Vzz is the tensor's principal value of largest size, in 10²¹ V/m², and η its asymmetry. C_Q is the size of eQVzz/h, for ¹⁹¹Ir, which has spin 3/2 and Q = +816 mb (Stone, IAEA, INDC(NDS)-0833, 2021). A site's number counts its element's sites in the structure's order. None is given as a value, since a gradient at Ir didn't settle.", "The gradient at Ir didn't settle, since its Vzz of about +0.47 changes by 0.44 on a coarser mesh of k-points.", "Vzz at other sites: Rh1 +0.35, Rh2 −0.61 (with η = 0.87, so of unsure sign), Pt1 +2.04, Pt2 +0.72 (with η = 0.85, so of unsure sign), Pt3 +2.19. Vzz at Rh1 and Pt2 is unsure, since it changes much with the k-points.", "At another element's site that isn't called unsure, a coarser mesh of k-points may change the gradient by up to a quarter, or by 0.04 × 10²¹ V/m² where it is small."]}, "run_times": {"this_property": ["r²SCAN single point with electric field gradients, 2 runs (12 atoms, 800 eV cutoff): 46 s (540 k-points) and 97 s (1,080 k-points) on 16 vCPUs (Intel Xeon)."]}}